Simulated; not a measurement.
{"formula": "YAl6Si18O2N30", "space_group": "P1", "property": "magnetic ground state among collinear orders", "method": {"name": "r²SCAN", "program": "dft", "known_error": "On insulators without a U in our tests, it told rightly whether a magnet has a net moment or is an antiferromagnet in 124 of 135, missed measured ordered moments by 0.4 μB on average, and gave an order to 9 of 22 that really have none. Its competing phases and elements may have used any of our builds. Put on one zero, their energies agreed within 0.13 meV per atom in nine of ten, but about one magnetic run in fifty ended in another state."}, "notes": ["The moments are spins alone, and a site's is that within a sphere whose radius is about 0.4 of its atom's shortest bond.", "A label such as N18 counts that element's sites, in the structure's order."], "caution": "Some of these results are doubtful; see the notes after them.", "values": {"magnetic_order": "antiferromagnetic", "kind_of_order_is_decided_in_this_method": true, "net_moment_μB_per_formula_unit": 0.0, "site_moments_μB": {"N18": [0.06, -0.06], "N20": [0.03, -0.03], "N22": [0.26, -0.26], "N23": [0.26, -0.26]}, "list_of_orders": [{"order": "the ground state's order (spins opposed in none of the N22–N22 pairs at 7.88 Å and all of the N22–N23 pairs at 8.70 Å)", "energy_meV_per_magnetic_atom": -2.2}, {"order": "spins opposed in half of the N22–N22 pairs at 7.88 Å and all of the N22–N23 pairs at 8.70 Å", "energy_meV_per_magnetic_atom": -2.1}, {"order": "spins opposed in all of the N22–N22 pairs at 7.88 Å and all of the N22–N23 pairs at 8.70 Å", "energy_meV_per_magnetic_atom": -2.1}, {"order": "parallel spins", "energy_meV_per_magnetic_atom": 0}]}, "structure": {"cell": {"a": 7.883, "b": 7.881, "c": 11.339, "alpha": 89.58, "beta": 89.95, "gamma": 60.38}, "sites": [["Y", "1a", 0.0011, -0.001, 0.0013], ["Al", "1a", 0.0971, 0.7656, 0.7327], ["Al", "1a", 0.1846, 0.5798, 0.9859], ["Al", "1a", 0.4154, 0.7617, 0.8794], ["Al", "1a", 0.5085, 0.5881, 0.1375], ["Al", "1a", 0.7562, 0.8449, 0.8818], ["Al", "1a", 0.7562, 0.8422, 0.3888], ["Si", "1a", 0.1068, 0.7504, 0.2464], ["Si", "1a", 0.1447, 0.1191, 0.7361], ["Si", "1a", 0.1603, 0.1072, 0.2423], ["Si", "1a", 0.1774, 0.5883, 0.4878], ["Si", "1a", 0.2384, 0.1922, 0.491], ["Si", "1a", 0.2468, 0.1922, 0.9874], ["Si", "1a", 0.4174, 0.7634, 0.3813], ["Si", "1a", 0.5091, 0.5883, 0.6376], ["Si", "1a", 0.5757, 0.9409, 0.6354], ["Si", "1a", 0.5856, 0.2452, 0.9892], ["Si", "1a", 0.5873, 0.2427, 0.4887], ["Si", "1a", 0.5885, 0.9358, 0.135], ["Si", "1a", 0.7467, 0.1626, 0.2396], ["Si", "1a", 0.7498, 0.1645, 0.7322], ["Si", "1a", 0.8352, 0.4171, 0.3845], ["Si", "1a", 0.8429, 0.4227, 0.8842], ["Si", "1a", 0.9208, 0.5147, 0.63], ["Si", "1a", 0.9311, 0.5119, 0.1378], ["O", "1a", 0.3409, 0.6881, 0.0126], ["O", "1a", 0.3581, 0.6689, 0.506], ["N", "1a", 0.0055, 0.0072, 0.2095], ["N", "1a", 0.0162, 0.7559, 0.8837], ["N", "1a", 0.0244, 0.7224, 0.3785], ["N", "1a", 0.0558, 0.6282, 0.6171], ["N", "1a", 0.0648, 0.6309, 0.1332], ["N", "1a", 0.2487, 0.0347, 0.88], ["N", "1a", 0.2785, 0.0199, 0.3787], ["N", "1a", 0.3185, 0.0711, 0.6267], ["N", "1a", 0.3252, 0.0616, 0.1232], ["N", "1a", 0.3372, 0.3452, 0.4615], ["N", "1a", 0.3473, 0.6843, 0.2633], ["N", "1a", 0.3504, 0.3296, 0.9543], ["N", "1a", 0.358, 0.6762, 0.7488], ["N", "1a", 0.6241, 0.3392, 0.62], ["N", "1a", 0.6424, 0.3205, 0.1195], ["N", "1a", 0.6535, 0.0051, 0.5122], ["N", "1a", 0.6594, 0.0076, 0.7537], ["N", "1a", 0.6651, 0.6635, 0.3833], ["N", "1a", 0.6662, -0.0005, 0.2562], ["N", "1a", 0.6676, 0.6829, 0.6333], ["N", "1a", 0.679, 0.0001, 0.0142], ["N", "1a", 0.6771, 0.663, 0.8968], ["N", "1a", 0.6821, 0.6824, 0.1298], ["N", "1a", 0.7181, 0.2786, 0.3743], ["N", "1a", 0.7349, 0.2695, 0.8789], ["N", "1a", 0.9848, 0.3543, 0.2578], ["N", "1a", 0.9808, 0.3705, 0.7569], ["N", "1a", 0.9876, 0.3609, 0.5057], ["N", "1a", 0.9933, 0.0304, 0.7043], ["N", "1a", 0.9963, 0.3568, 0.0104]], "relaxed_in": "r²SCAN", "starting_structure": "a calculated one from the Materials Project"}, "ground_state": {"method": "r²SCAN", "program": "dft", "energy_above_hull_meV_per_atom": 101}, "notes_on_the_results": {"notes": ["By their coarse meshes of k-points, the list's energies can be several meV off.", "Spins are parallel out to 8.49 Å, and opposed in all of the N22–N23 pairs at 8.70 Å and in all of the N22–N22 pairs at 11.34 Å. The spins form (001) layers 2.6 to 8.7 Å apart, two up and two down.", "This is the lowest state found from 16 collinear starts. The list's distances and energies, per magnetic atom, are from rougher runs with fewer k-points, on the structure relaxed from parallel spins. With the full k-points, and relaxed only where that promised a gain, this state lies 2.0 meV per magnetic atom below parallel spins. Relaxing this order promised next to no gain, so its structure is the one to which the parallel start relaxed. The list leaves out further states, from 0.0 up. The atoms that count as magnetic here are 7% of the N.", "In r²SCAN, a gap as narrow as this crystal's is often half the real one, or less."]}}